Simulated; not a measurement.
{"formula": "CaGd2O4", "space_group": "Pnma", "property": "electric field gradients and quadrupole couplings", "method": {"name": "r²SCAN", "program": "dft", "known_error": "In our tests on 74 crystals, none a known magnet or with a U, 83 quadrupole couplings lay typically 10% from the measured ones, but small ones can be far off, and in four salts with nearly degenerate d orbitals Fe's Mössbauer splittings were mostly 1.6 to 3 times too large."}, "notes": ["The gradients are for atoms at rest. Vzz is the tensor's principal value of largest size. A coupling is the size of eQVzz/h, for the isotope's tabulated quadrupole moment Q (Stone, IAEA, INDC(NDS)-0833, 2021). A site's number counts its element's sites in the structure's order.", "Spin–orbit coupling is left out, which can move the gradients at and beside Gd. In our tests it moved some heavy elements' by next to nothing, and Bi's in Bi₂Se₃ by over half.", "The gradient at Gd1 and Gd2 is less sure than the known error says: in our tests on three metals, Gd's was 0.4 to 1.6 times the measured one.", "The gradients are those of the magnetic state, whose order, uneven filling of the orbitals or slight distortion can give a site a gradient or an asymmetry that the structure's symmetry forbids. Where it makes a site's atoms differ, the largest is given. An NQR line leaves out the hyperfine field of that order, which would split it.", "The remaining notes are on the crystal's structure and ground state.", "The gap in r²SCAN is typically 20 to 30% too narrow, by our tests.", "r²SCAN can choose the wrong magnetic order, or give one to a crystal that really has none."], "caution": "Some of these results are doubtful; see the notes after them.", "values": {"sites": {"Ca": {"Vzz_1e21_V_per_m2": 2.13, "asymmetry": 0.06, "isotope": "43Ca", "quadrupole_coupling_size_MHz": 2.1, "highest_NQR_line_MHz": 0.451}, "Gd1": {"Vzz_1e21_V_per_m2": 13.5, "asymmetry": 0.52, "isotope": "155Gd", "quadrupole_coupling_size_MHz": 413, "highest_NQR_line_MHz": 216}, "Gd2": {"Vzz_1e21_V_per_m2": -17.6, "asymmetry": 0.63, "isotope": "155Gd", "quadrupole_coupling_size_MHz": 542, "highest_NQR_line_MHz": 288}, "O1": {"Vzz_1e21_V_per_m2": 2.92, "asymmetry": 0.9, "Vzz_axis": "at 89° to its shortest bond (to Gd)", "isotope": "17O", "quadrupole_coupling_size_MHz": 1.81, "highest_NQR_line_MHz": 0.485}, "O2": {"Vzz_1e21_V_per_m2": -2.03, "asymmetry": 0.83, "Vzz_axis": "towards a neighbouring Gd", "isotope": "17O", "quadrupole_coupling_size_MHz": 1.26, "highest_NQR_line_MHz": 0.343}, "O3": {"Vzz_1e21_V_per_m2": -3.11, "asymmetry": 0.09, "Vzz_axis": "towards a neighbouring Gd", "isotope": "17O", "quadrupole_coupling_size_MHz": 1.92, "highest_NQR_line_MHz": 0.576}, "O4": {"Vzz_1e21_V_per_m2": -1.09, "asymmetry": 0.11, "Vzz_axis": "at 82° to its shortest bond (to Gd)", "isotope": "17O", "quadrupole_coupling_size_MHz": 0.677, "highest_NQR_line_MHz": 0.203}}}, "structure": {"cell": {"a": 9.758, "b": 3.44, "c": 11.807}, "sites": [["Ca", "4c", 0.2537, 0.25, 0.1467], ["Gd", "4c", 0.0646, 0.25, 0.8828], ["Gd", "4c", 0.0984, 0.25, 0.3919], ["O", "4c", 0.0182, 0.25, 0.2101], ["O", "4c", 0.0661, 0.25, 0.5868], ["O", "4c", 0.2728, 0.25, 0.8055], ["O", "4c", 0.3519, 0.25, 0.5109]], "relaxed_in": "r²SCAN", "starting_structure": "a calculated one from the Alexandria database"}, "ground_state": {"method": "r²SCAN", "program": "dft", "energy_above_hull_meV_per_atom": 75, "magnetic_order": "antiferromagnetic"}, "notes_on_the_results": {"notes": ["By Löwdin's projections, O1's p orbital along the axis of Vzz holds 1.64 electrons, and the two across it 1.66 each on average; O2's p orbital along the axis of Vzz holds 1.68 electrons, and the two across it 1.66 each on average; O3's p orbital along the axis of Vzz holds 1.69 electrons, and the two across it 1.65 each on average. These counts move charge from anions to cations, so they compare only between sites with like neighbours, and to about 0.03 electron. In our tests an imbalance of under 0.2 electron followed the gradient poorly.", "Where the asymmetry is near 1, Vzz's sign and axis say little."]}, "run_times": {"this_property": ["r²SCAN single point with electric field gradients (28 atoms, 96 k-points, spin-polarised): 1.7 min on 16 vCPUs (AMD EPYC).", "r²SCAN single point (28 atoms, 96 k-points, spin-polarised): 94 s on 16 vCPUs (AMD EPYC).", "Together these used 52 vCPU-minutes."]}}